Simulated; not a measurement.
{"formula": "NbPd7Pt4", "space_group": "P-1", "property": "plasma frequency and Fermi velocity", "method": {"name": "r²SCAN", "program": "The DFT code and BoltzTraP2 26.3.1", "known_error": "In our tests on 28 metals, its plasma frequencies missed the measured ones by 13% in the median and were mostly too high, most of all in the magnets Fe and FeSn, at 1.7 and 2.6 times the measured."}, "caution": "Some of these results are doubtful; see the notes after them.", "values": {"plasma_frequency_eV": null, "rms_fermi_velocity_1e5_m_per_s": null, "resistivity_times_mean_free_path_1e-16_ohm_m2": null}, "structure": {"cell": {"a": 4.793, "b": 5.567, "c": 7.368, "alpha": 67.83, "beta": 89.93, "gamma": 89.94}, "sites": [["Nb", "1a", 0, 0, 0], ["Pd", "1c", 0, 0.5, 0], ["Pd", "2i", 0.1672, 0.5859, 0.329], ["Pd", "2i", 0.3351, 0.6675, 0.6659], ["Pd", "2i", 0.4991, 0.2492, 0.9996], ["Pt", "2i", 0.164, 0.0825, 0.3279], ["Pt", "2i", 0.3291, 0.161, 0.6749]], "relaxed_in": "r²SCAN", "starting_structure": "a calculated one from the Alexandria database"}, "ground_state": {"method": "r²SCAN", "program": "dft", "energy_above_hull_meV_per_atom": 38, "magnetic_order": "none"}, "notes_on_the_results": {"notes": ["The sums over the Fermi surface are at 300 K, without spin–orbit coupling. The plasma frequency is Drude's, unscreened. All electrons are taken to have one mean free path λ, which isn't calculated. Correlations that make electrons heavier are left out. The figures below failed a check, so they are only a guide, and aren't given as values.", "The plasma frequency is 4.44 eV at 2° from b, 3.40 at 9° from a and 3.03 at 9° from the normal to the ab plane, with a root mean square of 3.67. The root-mean-square velocity is 2.85 × 10⁵ m/s. On their own k-mesh, these sums have 0.96 states per eV and atom at the Fermi level.", "The resistivity times λ is 9.28 × 10⁻¹⁶ Ω m² at 3° from b, 13.2 at 2° from a and 16.0 normal to the ab plane, with a harmonic mean of 12.2.", "These figures aren't quite converged: between the two densest k-meshes that were used, the lowest, the middle and the highest plasma frequency differ by 0.12, 0.14 and 0.17 eV, and their root mean square by 4%.", "These figures fail our check of the slopes at some points, where the interpolated ones are about 9% too shallow."]}, "run_times": {"this_property": ["r²SCAN single point with band energies, 35 runs (12 atoms, 240 k-points): from 21 s (bands at 211 k-points) to 76 s (bands at 550 k-points) on 16 vCPUs, summing to 21 min.", "BoltzTraP2, band interpolation and Boltzmann transport, 3 runs (12 atoms, 12 bands): from 4 s (211 irreducible k-points) to 11 s (1,651 irreducible k-points) on 4 vCPUs (AMD EPYC), summing to 20 s.", "BoltzTraP2, band interpolation and Boltzmann transport, 2 runs (12 atoms, 12 bands): 50 s (4,754 irreducible k-points) and 9.1 min (13,704 irreducible k-points) on 32 vCPUs (Intel Xeon).", "Together these used 11 vCPU-hours."]}}